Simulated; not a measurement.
{"formula": "Cs3B6H12Se4Br", "space_group": "P6_3mc", "property": "relaxed structure and formation energy", "method": {"name": "r²SCAN", "program": "dft", "known_error": "On compounds other than oxides and halides in our tests, it missed measured formation enthalpies by 0.06 eV per atom and volumes by 1.6% on average. Its competing phases and elements may have used any of our builds. Put on one zero, their energies agreed within 0.13 meV per atom in nine of ten, but about one magnetic run in fifty ended in another state."}, "notes": ["The hull is built from a list of measured and predicted phases of these elements, in the same method. Most of those were relaxed by a learned potential and then loosely by DFT, which in a few left the potential's cell as it was.", "The formation energy leaves out zero-point energy, which matters with so much hydrogen.", "A label such as B1 counts that element's sites, in the structure's order.", "Our list of phases has no other structure of this formula, so none was compared.", "The gap in r²SCAN is typically 20 to 30% too narrow, by our tests."], "values": {"formation_energy_eV_per_atom": -0.511, "energy_above_hull_meV_per_atom": 0, "cohesive_energy_eV_per_atom": 3.54, "band_gap_eV": 5.02, "gap_is_direct": false, "least_direct_gap_eV": 5.05, "density_g_per_cm3": 3.27, "volume_Å3_per_atom": 17.01, "magnetic_order": "none", "dimensions_of_bonding": 3, "is_polar": true, "nearest_neighbours_Å": {"B–H": 1.2, "B–Se": 2.06, "Cs–H": 3.16, "Cs–Br": 3.63}, "neighbours": {"Cs": "8 H at 3.16 to 3.40 Å, 2 Br at 3.63 and 3.67 Å and 3 Se (1 at 3.81 and 2 at 3.82 Å) [1 more Se at 4.11 Å]", "B1 and B2": "2 H at 1.20 to 1.21 Å (115° apart) and 2 Se at 2.06 Å (Se–B–Se 114 to 115°)", "H1, H2 and H3": "1 B at 1.20 to 1.21 Å and 2 Cs at 3.16 to 3.40 Å", "Se1": "3 B at 2.06 Å", "Se2": "3 B at 2.06 Å and 3 Cs (1 at 3.81 and 2 at 3.82 Å)", "Br": "6 Cs (3 at 3.63 and 3 at 3.67 Å)"}, "shortest_distances_of_other_pairs_Å": {"Cs–B": 3.54}, "lowest_mixture_of_other_formulas": [{"formula": "Cs3(B12H12)Br", "space_group": "R-3m", "share_of_atoms": 0.431, "formation_energy_eV_per_atom": -0.548, "structure_is_from": "the Materials Project"}, {"formula": "H2", "share_of_atoms": 0.277}, {"formula": "Cs3B3Se10", "space_group": "P-1", "share_of_atoms": 0.246, "formation_energy_eV_per_atom": -0.665, "structure_is_from": "the Materials Project"}, {"formula": "CsBr", "space_group": "Pm-3m", "share_of_atoms": 0.046, "formation_energy_eV_per_atom": -2.027, "structure_is_from": "the Materials Project"}], "energy_above_that_mixture_meV_per_atom": -18}, "structure": {"cell": {"a": 10.721, "c": 8.887}, "sites": [["Cs", "6c", 0.1558, 0.8442, 0], ["B", "6c", 0.2308, 0.7692, 0.3657], ["B", "6c", 0.4363, 0.5637, 0.6689], ["H", "6c", 0.4338, 0.5662, 0.8046], ["H", "6c", 0.4963, 0.5037, 0.6174], ["H", "12d", 0.1076, 0.4044, 0.3236], ["Se", "2b", "1/3", "2/3", 0.2765], ["Se", "6c", 0.2258, 0.7742, 0.5969], ["Br", "2a", 0, 0, 0.254]], "relaxed_in": "r²SCAN", "before_relaxation": {"source": "a calculated one from the Materials Project", "space_group": "P6_3mc", "cell": {"a": 11.015, "c": 9.04}, "sites": [["Cs", "6c", 0.1533, 0.8467, 0], ["B", "6c", 0.2332, 0.7668, 0.3618], ["B", "6c", 0.4323, 0.5677, 0.6669], ["H", "6c", 0.4224, 0.5776, 0.7992], ["H", "6c", 0.4935, 0.5065, 0.6297], ["H", "12d", 0.1124, 0.4095, 0.3208], ["Se", "2b", "1/3", "2/3", 0.2724], ["Se", "6c", 0.2282, 0.7718, 0.59], ["Br", "2a", 0, 0, 0.2544]]}}, "notes_on_the_results": {"notes": ["DFT reaches this structure both by itself and after a learned potential has taken the relaxation's first steps. No distortion of lower symmetry was looked for, except any that an order of spins or orbitals brings, so the crystal may be unstable against one.", "Through its 2 H and 2 Se, each B shares corners with 4 B (B–Se–B 106 to 107°). That count leaves out Cs and Br.", "The formation energy is relative to bcc Cs, α-rhombohedral B, H₂ molecules, trigonal Se and solid Br₂.", "The relaxed crystal is itself among the listed phases, one from the Materials Project, and the Materials Project or the COD lists a sample in its space group.", "No moments survive from a start with parallel spins.", "The band gap is indirect, from Γ to a point near k = (0.19, 0.01, 0.35). At their nearest, the two edges' k-points lie 0.28 Å⁻¹ apart. The least direct gap lies at a point near k = (0.19, 0.01, 0.29). Here k is in the reciprocal axes of the conventional cell."]}, "run_times": {"relaxation_and_ground_state": ["The learned potential PET-MAD, first guess at the structure, which DFT may not use (52 atoms): 18 s on 4 vCPUs (AMD EPYC).", "r²SCAN single point, 3 runs (52 atoms): from 22 s (3×3×3 k-mesh, spin-polarised) to 26 s (80 k-points) on 16 vCPUs (AMD EPYC), summing to 71 s.", "r²SCAN relaxation, 2 runs (52 atoms, 6 steps): 23 s (12 k-points) and 30 s (3×3×3 k-mesh) on 16 vCPUs (AMD EPYC).", "r²SCAN single point with band energies, 4 runs (52 atoms, 3×3×3 k-mesh): from 34 s (bands at 21 k-points) to 85 s (bands at 42 k-points) on 16 vCPUs (AMD EPYC), summing to 3.4 min.", "Together these used 88 vCPU-minutes."]}}